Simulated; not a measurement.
{"formula": "BaPdIrO6", "space_group": "P312", "property": "magnetic ground state among collinear orders", "method": {"name": "r²SCAN", "program": "dft", "known_error": "On insulators without a U in our tests, it told rightly whether a magnet has a net moment or is an antiferromagnet in 124 of 135, missed measured ordered moments by 0.4 μB on average, and gave an order to 9 of 22 that really have none. Its competing phases and elements may have used one too. Put on one zero, their energies agreed within 0.13 meV per atom in nine of ten, but about one magnetic run in fifty ended in another state."}, "notes": ["The moments are spins alone, and a site's is that within a sphere whose radius is about 0.4 of its atom's shortest bond. That holds only a third to three quarters of a 4d or 5d ion's spin.", "The values with spin–orbit coupling rest on a further run, with no atom moved and the spins started along c. All the others leave it out.", "The magnetic orders were compared without spin–orbit coupling, which is strong on Ir, and can change which is lowest."], "caution": "Some of these results are doubtful; see the notes after them.", "values": {"magnetic_order": "antiferromagnetic", "kind_of_order_is_decided_in_this_method": true, "net_moment_μB_per_formula_unit": 0.0, "site_moments_μB": {"Pd": [0.06, -0.06], "Ir": [1.05, -1.05], "O": [0.21, -0.21]}, "with_spin_orbit": {"sizes_of_spin_moments_μB": {"Ir": 0.96, "O": 0.19}}, "without_it_on_the_same_k_points": {"sizes_of_spin_moments_μB": {"Ir": 1.05, "O": 0.21}}, "list_of_orders": [{"order": "the ground state's order (spins opposed in none of the Ir–Ir pairs at 5.23 Å and all at 5.77 Å)", "energy_meV_per_magnetic_atom": -7.6}, {"order": "parallel spins", "energy_meV_per_magnetic_atom": 0}, {"order": "spins opposed in 2/3 of the Ir–Ir pairs at 5.23 Å and none at 5.77 Å", "energy_meV_per_magnetic_atom": 7.9}, {"order": "spins opposed in 2/3 of the Ir–Ir pairs at 5.23 Å and all at 5.77 Å", "energy_meV_per_magnetic_atom": 8.9}]}, "structure": {"cell": {"a": 5.228, "c": 5.766}, "sites": [["Ba", "1a", 0, 0, 0], ["Pd", "1d", "1/3", "2/3", 0.5], ["Ir", "1f", "2/3", "1/3", 0.5], ["O", "6l", 0.3784, 0.0094, 0.6859]], "relaxed_in": "r²SCAN", "starting_structure": "a calculated one from the Alexandria database"}, "ground_state": {"method": "r²SCAN", "program": "dft", "energy_above_hull_meV_per_atom": 11}, "notes_on_the_results": {"notes": ["By their coarse meshes of k-points, the list's energies can be several meV off.", "Spins are parallel out to 5.23 Å, and opposed in all of the Ir–Ir pairs at 5.77 Å and in all at 7.78 Å. The spins form alternating (001) layers, 5.8 Å apart.", "This is the lowest state found from five collinear starts. The list's distances and energies, per Ir, are from rougher runs with fewer k-points, on the structure relaxed from parallel spins. With the full k-points, and relaxed only where that promised a gain, this state lies 7.5 meV per Ir below parallel spins. Relaxing this order promised next to no gain, so its structure is the one to which the parallel start relaxed. The list leaves out the state without moments, which lies at +498.", "Without a U, the gap in r²SCAN of a compound with moments on an open d shell can be several times too narrow."]}}